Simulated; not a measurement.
{"formula": "LiGaS2", "space_group": "Pna2_1", "property": "lattice thermal conductivity", "of": {"temperature_K": 600}, "method": {"name": "the phonons' Boltzmann equation with three-phonon, four-phonon and isotope scattering, and wave-like tunnelling between branches, on forces from r²SCAN", "program": "The DFT code, phono3py 4.13 and FourPhonon 1.3, with our own scripts for the force constants", "known_error": "In our test of r²SCAN near 300 K on 44 crystals that are bonded in three dimensions, it lay typically 13% above single crystals' measured values and 50% above polycrystals', and one in ten was off by a factor of 2."}, "notes": ["The conductivity is a mean over directions, for the perfect lattice as it is at 0 K, whether or not that survives to this temperature.", "The force constants were fitted to the forces in 86 randomly displaced supercells, with Born charges found by perturbation theory with r²SCAN.", "The strongest bonds set the cubic forces' share, which says little of a loosely held atom.", "The carriers' medians are weighted by the heat that each mode carries, and that of the free path needn't be the product of the other two. These medians follow whichever modes still carry the heat, so more scattering can raise them.", "Branches are counted from the lowest at each wavevector.", "The phonons' mesh has 441 wavevectors, and a listed mode's share of the heat is that of all its equivalent wavevectors together. The modes nearest Γ also stand for the longer waves that the mesh misses, so their shares, and those of the lowest frequencies, depend on the mesh. The four-phonon rates are sampled at random, so the lifetime and share of a mode that is scattered mostly that way can be far off.", "Tunnelling between branches is in the conductivity, and is left out of the shares of the heat and of the medians.", "An element's sites are numbered in the order in which the structure lists them.", "Wavevectors q are in the reciprocal axes of the conventional cell.", "The remaining notes are on the crystal's structure and ground state.", "The gap in r²SCAN is typically 20 to 30% too narrow, by our tests."], "values": {"conductivity_W_per_m_K": 5.2, "conductivity_by_axis_W_per_m_K": {"a": 5.0, "b": 4.7, "c": 5.8}, "isotopically_pure_conductivity_W_per_m_K": 5.2, "conductivity_in_100_nm_grains_W_per_m_K": 3.4, "conductivity_by_axis_within_one_100_nm_grain_W_per_m_K": {"a": 3.4, "b": 3.0, "c": 3.8}, "frequency_below_which_heat_is_carried_in_100_nm_grains_cm-1": {"50%": 64, "90%": 131}, "percent_of_heat_by_the_lowest_three_branches_in_100_nm_grains": 65, "lattice_thermal_diffusivity_mm2_per_s": 2.6, "isochoric_heat_capacity_MJ_per_m3_K": 1.99, "heat_carriers": {"median_free_path_nm": 44, "median_speed_km_per_s": 2.5, "median_lifetime_ps": 16, "percent_of_heat_capacity_that_carries_half_the_heat": 1.2}, "frequency_below_which_heat_is_carried_cm-1": {"50%": 53, "90%": 117}, "percent_of_heat_by_frequency_cm-1": {"0 to 20": 8, "20 to 40": 26, "40 to 60": 26, "60 to 80": 19, "80 to 100": 7, "100 to 120": 5, "120 to 140": 4, "over 140": 5}, "percent_of_heat_by_branch": {"1": 30, "2": 29, "3": 18, "4": 4, "5": 3, "6": 2, "7 to 48": 15}, "modes_that_carry_the_most_heat": [{"branch": 2, "at": "q = (0, 0, 1/9)", "equivalent_wavevectors": 2, "frequency_cm-1": 17, "speed_km_per_s": 2.8, "lifetime_ps": 150, "percent_of_heat": 2.2}, {"branch": 2, "at": "q = (1/7, 1/7, 1/9)", "equivalent_wavevectors": 8, "frequency_cm-1": 33, "speed_km_per_s": 3.1, "lifetime_ps": 32, "percent_of_heat": 2.0}, {"branch": 1, "at": "q = (1/7, 1/7, 1/9)", "equivalent_wavevectors": 8, "frequency_cm-1": 29, "speed_km_per_s": 2.7, "lifetime_ps": 38, "percent_of_heat": 1.9}, {"branch": 2, "at": "q = (0, 1/7, 0)", "equivalent_wavevectors": 2, "frequency_cm-1": 18, "speed_km_per_s": 3.0, "lifetime_ps": 100, "percent_of_heat": 1.9}, {"branch": 3, "at": "q = (1/7, 1/7, 1/9)", "equivalent_wavevectors": 8, "frequency_cm-1": 56, "speed_km_per_s": 4.5, "lifetime_ps": 13, "percent_of_heat": 1.8}, {"branch": 1, "at": "q = (0, 1/7, 1/9)", "equivalent_wavevectors": 4, "frequency_cm-1": 23, "speed_km_per_s": 2.8, "lifetime_ps": 65, "percent_of_heat": 1.8}, {"branch": 3, "at": "q = (0, 1/7, 1/9)", "equivalent_wavevectors": 4, "frequency_cm-1": 43, "speed_km_per_s": 4.9, "lifetime_ps": 20, "percent_of_heat": 1.7}, {"branch": 1, "at": "q = (1/7, 0, 1/9)", "equivalent_wavevectors": 4, "frequency_cm-1": 28, "speed_km_per_s": 2.9, "lifetime_ps": 52, "percent_of_heat": 1.7}], "heat_capacity_weighted_anharmonic_linewidth_percent_of_frequency": 2.6, "that_linewidth_without_four_phonon_scattering_percent": 1.2, "cubic_forces_at_classical_thermal_displacements_percent_of_harmonic": 28, "four_phonon_percent_of_heat_carrying_phonons_scattering": 19, "tunnelling_percent_of_conductivity": 4}, "structure": {"cell": {"a": 6.532, "b": 7.87, "c": 6.244}, "sites": [["Li", "4a", 0.0854, 0.1224, 0], ["Ga", "4a", 0.0734, 0.626, 0.0037], ["S", "4a", 0.0663, 0.6163, 0.3699], ["S", "4a", 0.0944, 0.1363, 0.3892]], "relaxed_in": "r²SCAN", "starting_structure": "a measured one from the Crystallography Open Database"}, "measured": ["The measured thermal conductivity of the lattice is 8.44 W/(m K), along a, at 296.5 K, by the laser flash method, on a single crystal (Kurus et al., 2021). In this crystal's measurements the axes have been renamed where needed, so that they should be the calculated cell's. The papers may name them otherwise.", "The measured thermal conductivity of the lattice is 9.11 W/(m K), along b, at 296.7 K, by the laser flash method, on a single crystal (Kurus et al., 2021). In this crystal's measurements the axes have been renamed where needed, so that they should be the calculated cell's. The papers may name them otherwise.", "The measured thermal conductivity of the lattice is 10.06 W/(m K), along c, at 296.6 K, by the laser flash method, on a single crystal (Kurus et al., 2021). In this crystal's measurements the axes have been renamed where needed, so that they should be the calculated cell's. The papers may name them otherwise.", "Defects scatter too, so a real sample's value tends to lie below a perfect crystal's."], "ground_state": {"method": "r²SCAN", "program": "dft", "energy_above_hull_meV_per_atom": 0, "magnetic_order": "none"}, "notes_on_the_results": {"notes": ["The conductivity would be 26% higher without four-phonon scattering, and unchanged in the relaxation-time approximation.", "Our own correction for the longest sound waves, which phono3py's mesh samples poorly, gives 12% of the conductivity.", "The grains' walls are taken to scatter every phonon. The conductivity in grains includes 0.23 W/(m K) of tunnelling, which was calculated again with the walls' scattering added to the modes' widths. The values by axis within one grain include tunnelling.", "Tunnelling isn't calculated again for the mean values without four-phonon scattering and with one isotope of each element, but is held at 0.23 W/(m K).", "By the fitted force constants, the lowest optical mode at Γ is 79 cm⁻¹, with 51% of its kinetic energy on Ga and 45% on S (25% on S2 and 20% on S1); and the lowest mode of the waves that double the cell, at q = (0, 1/2, 0), is 58 cm⁻¹, moving the atoms mostly along c, with 56% of its kinetic energy on Ga and 40% on S (21% on S1 and 19% on S2). A mode can be low because its atoms are heavy, so these shares needn't show which atom is held most loosely.", "A separate calculation of its harmonic spectrum, by frozen waves, found no imaginary mode at its own wavevectors."]}, "run_times": {"this_property": ["Drawing of randomly displaced supercells: 2 s on 4 vCPUs (AMD EPYC).", "r²SCAN single point, 90 runs: from 7 s (48 atoms, 2×2×2 k-mesh) to 29 s (80 atoms, 12 k-points) on 16 vCPUs (AMD EPYC), summing to 20 min.", "r²SCAN DFPT permittivity and Born charges with their ground state (16 atoms, 36 k-points, further k-points of its own for the field's response): 17 s on 16 vCPUs (AMD EPYC).", "phono3py and FourPhonon, phonon Boltzmann transport with three-phonon scattering and randomly sampled four-phonon processes, after a fit of force constants to given forces (16 atoms, 441 three-phonon q-points): 3.0 min on 16 vCPUs (AMD EPYC).", "Together these used 6.2 vCPU-hours."]}}